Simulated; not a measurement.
{"formula": "La2PtSe", "space_group": "R-3m", "property": "optical response and colour of a metal", "method": {"name": "r²SCAN+rVV10", "program": "dft", "known_error": "In our tests on 21 metals, its reflectance near 633 nm missed the measured one by 4 percentage points in the median, but by 19 to 28 in copper, TiN and AuAl₂, and in an earlier test by 38 in VN."}, "notes": ["The spectrum is that of independent particles, without local fields or spin–orbit coupling. The free electrons' damping isn't calculated, but taken as 0.1 eV. The transitions between bands are smeared by 0.1 eV, and their lifetimes, which would smooth peaks and dips, are left out.", "A reflectance is a flat surface's at normal incidence, and the colour is that of its mirror reflection in daylight. They and ε are means over polarisations. The film is free-standing and has that mean ε, and the sunlight is AM1.5G. The sphere is far smaller than the wavelength, and a value for a range is a mean over photon energy. The dip is the lowest clear local minimum from 390 to 750 nm, and its place is only rough.", "r²SCAN+rVV10 misplaces the f levels of La, so the transitions from or to them are unreliable.", "The lowest plasmon is taken as the first energy at which ε₁ rises through zero with an ε₂ under 2, or under 5 if that zero is sharp. The strongest peak of energy loss can lie far higher. Over 8 eV ε₁ often grazes zero, so the plasmon can be many eV wide, and another zero could have counted. Its energy hasn't been tested against measurement."], "values": {"unscreened_plasma_energy_of_free_electrons_eV": 2.45, "least_unscreened_plasma_energy_over_polarisations_eV": 1.62, "polarisation_of_plasmon_and_onset": "across c", "lowest_plasmon_eV": 11.11, "interband_onset_eV": null, "reflectance_percent": {"450 nm": 25, "550 nm": 17, "633 nm": 22, "650 nm": 27}, "permittivity_at_633_nm": {"ε1": 0.82, "ε2": 3.7}, "dip_in_reflectance": {"wavelength_nm": 580, "reflectance_percent": 14}, "interband_ε2": {"0.5 eV": 48, "0.75 eV": 28, "1 eV": 17, "1.25 eV": 8.4, "1.5 eV": 9.8, "2 eV": 3.2, "3 eV": 4.1, "5 eV": 7.9}, "colour_CIELAB": {"L*": 49, "a*": 7, "b*": -13, "C*": 15}, "sunlight_absorbed_by_an_opaque_piece_percent": 60, "daylight_through_a_10_nm_film_percent": 73, "width_of_hyperbolic_range_eV": 0.0, "absorption_of_a_small_sphere_in_water_um2_per_um3": {"400 to 700 nm": 11, "700 to 1350 nm": 14}, "mean_interband_ε2_from_800_to_2500_nm": 19}, "structure": {"cell": {"a": 4.189, "c": 22.268}, "sites": [["La", "6c", 0, 0, 0.2566], ["Pt", "3a", 0, 0, 0], ["Se", "3b", 0, 0, 0.5]], "relaxed_in": "r²SCAN+rVV10", "starting_structure": "a calculated one from the Alexandria database"}, "ground_state": {"method": "r²SCAN+rVV10", "program": "dft", "energy_above_hull_meV_per_atom": 59, "magnetic_order": "none"}, "notes_on_the_results": {"notes": ["The free electrons' plasma energy is 2.45 eV (2.8 across c and 1.6 along c). The plasmon is given for light polarised across c, where the crystal conducts best. That polarisation's ε₁ first rises through zero at 1.88 eV, but with an ε₂ of 3.9 that is too damped to count as a plasmon. With such a loss a zero counts only if its width is under a fifth of its energy, and this one's width is 0.60 eV. The lowest zero that is sharp, or has little loss, is the plasmon at 11.11 eV.", "Up to 8 eV, the mean ε₂ of the transitions between bands has local peaks of 16 at 3.8 eV and 9.1 at 6.3 eV. For light polarised across c, the ε₂ of the transitions between bands is already over 1 at 0.3 eV, the lowest energy that is looked at, so no onset is given. A clear window, in which it stays under 1 just above the plasmon, is looked for only where the plasmon lies under 5 eV.", "At 633 nm, by axis, ε is 1.1 + 3.2i across c and 0.24 + 4.8i along c. Depending on the polarisation, it reflects 19% across c and 29% along c, a contrast of 11 points by the unrounded values.", "Between 0.5 and 5 eV, a small sphere of it in water absorbs with its most prominent peak at 1.84 eV, where its cross-section for each volume is 28 μm² per μm³ and ε is −0.48 + 4.3i. By 5 eV that cross-section has risen further, to 57. The sphere's plasmon needs ε₁ near −3.5 and a small ε₂.", "From 4.24 eV to 5.08 eV, ε₁ is negative for one polarisation and positive for another, and that is the widest of several such stretches. But to count as hyperbolic it has to be larger in size than ε₂ in both, and no such range is 0.05 eV wide. Within that stretch it comes nearest at 4.67 eV, where ε is −1.7 + 7.6i across c and 1.9 + 8.0i along c.", "The remaining notes are on the crystal's structure and ground state.", "Spin–orbit coupling takes the ground state's density of states at the Fermi level from 0.47 to 0.33 per eV per atom."]}, "run_times": {"this_property": ["r²SCAN+rVV10 single point with independent-particle optics (4 atoms, 578 k-points, 289-point k-mesh for the optics, 90 bands, k·p interpolation between the k-points): 58 s on 4 vCPUs (AMD EPYC)."]}}